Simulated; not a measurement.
{"material": "amorphous SiO₂/largely crystalline HfO₂ with an oxide layer of 75% Ag and 25% Mg", "family": "dipole layers between amorphous silica and largely crystalline hafnia", "design": {"dopant": "Mg", "codopant": "Ag", "share": 75}, "added_cations_1e14_per_cm2": {"Ag": 5.44, "Mg": 1.81}, "method": "Learned potentials made this structure. NEP89 quenched the two films, and PET-MAD relaxed them, and then, with every mass set to 25 u, melted the middle of the stack at 5000 K, held it at 3200 K for 4.5 ps, cooled it to 1400 K in 9 ps and then to 100 K, and relaxed it. r²SCAN at 500 eV (PAW, Γ point, dipole correction) then relaxed it for up to 12 steps, towards 0.12 eV/Å. Atoms tagged 0 stayed where the potentials put them, and those tagged 2 moved as one body. The undoped stacks' and crystalline oxides' values were calculated beforehand in the DFT code, with the same PAW files. A threshold shift is the vacuum step of a blank, which is the same stack with a layer of HfO₂, less this stack's.", "check_against_measurements": "This method missed its check: for six elements, differences between mean shifts were 0.32 V off, where 0.25 was allowed and predicting no change gives 0.44. That supports a large change's direction, and not its size. The other quantities are unchecked. No measured shift was compared for Ag.", "limits": "There is no silicon channel, gate metal or fixed charge, and the layer was put at the interface by hand. The potentials have no explicit long-range electrostatics. PET-MAD's energies favour large dipoles more than r²SCAN's do, so it probably exaggerates differences between layers. The slab's free faces can set its gap. The melt's height is fixed by an assumed volume for each oxide, which the added thickness mostly repeats.", "note": "This is one small glass. Its step scatters from glass to glass by 0.6 to 1.2 V, depending on the layer, so only the mean of many is a prediction. A state's shares are as the DFT code divides it among the atoms, and another division would give other shares.", "zero_of_the_shifts": "The blank only adds HfO₂ to HfO₂, which should shift nothing, yet its vacuum step lies 0.26 ± 0.05 V from that of the stack with no layer, for an unknown cause. So the zero of these shifts is unsure by about that much, and those from the blank were mostly more negative than the measured ones.", "threshold_shift_of_all_cells_V": {"mean": -0.831, "standard_error": 0.078, "cells": 123, "mean_from_the_stack_with_no_layer": -0.569}, "r2SCAN": {"vacuum_step_hafnia_less_silica_eV": -1.007, "slab_gap_eV": 2.48, "highest_filled_state_shares": {"Si": 0.0, "O": 0.38, "Hf": 0.04, "Ag": 0.58, "Mg": 0.0}, "lowest_empty_state_shares": {"Si": 0.02, "O": 0.4, "Hf": 0.08, "Ag": 0.5, "Mg": 0.0}, "threshold_shift_V": -0.26, "largest_force_left_eV_per_angstrom": 0.106, "dopants": {"Ag": {"effective_coordination_number": 2.69, "oxygen_bond_angstrom": 2.231, "share_of_its_oxygens_on_Si": 0.38, "share_of_its_oxygens_on_Hf": 0.69}, "Mg": {"effective_coordination_number": 4.42, "oxygen_bond_angstrom": 2.02, "share_of_its_oxygens_on_Si": 0.0, "share_of_its_oxygens_on_Hf": 1.0}}, "Si_O_Si_bridges": 44, "oxygens_on_one_Si": 8, "O_O_bonds": 0}, "structure_from_the_learned_potentials": {"cell_angstrom": [10.5, 10.5, 28.0], "elements": "Si O Si O O O O O O Si O O Si O O O Si O O O Si O O O Si O O O O O Si O Si Si Si Si Si Si O O O O O Si Si O O O Si O O Si O Si Si O O Si O Si O O O O Si O O O O O Si O O O O Hf O O O O Hf O O Hf O Hf Hf O O O O O Hf O Hf O Hf O Hf Hf Hf O Hf O Hf O Hf O Hf O O Hf O O Hf O Hf O O O O O O Hf Hf Hf Hf O O O O Hf O O O O O O O O O Hf O O Ag Mg Ag O O Ag O Ag Ag O Mg Ag O", "tags": "1101011001111011100000001111101011110001110010010010100110011011100100011222211212221212111121121112121222112221121122111211122112222222111122121111111111111", "positions_angstrom": [[0.001, 5.534, 14.232], [1.498, 6.032, 14.571], [9.562, 9.841, 6.442], [10.3, 8.328, 11.76], [8.583, 8.67, 5.834], [9.974, 2.887, 11.525], [1.733, 1.948, 12.129], [3.155, 3.699, 7.997], [9.185, 4.072, 5.738], [3.259, 5.307, 11.48], [2.714, 0.532, 9.969], [10.343, 0.312, 10.799], [8.06, 8.121, 9.539], [2.905, 9.26, 7.73], [4.373, 9.091, 9.999], [3.285, 6.406, 12.627], [2.936, 9.54, 9.352], [1.441, 1.63, 7.433], [7.373, 2.01, 5.917], [2.531, 6.176, 7.447], [7.741, 3.559, 6.368], [5.068, 5.57, 7.727], [2.299, 7.861, 5.507], [6.284, 1.317, 8.188], [2.964, 1.074, 11.494], [1.278, 2.936, 9.7], [9.495, 8.844, 9.318], [4.092, 2.165, 11.208], [5.369, 8.162, 12.277], [8.574, 0.166, 7.459], [6.796, 1.001, 12.813], [7.752, 3.458, 8.024], [5.609, 9.212, 11.112], [7.091, 2.438, 9.092], [5.339, 3.108, 11.467], [9.246, 1.458, 11.184], [7.122, 0.737, 6.932], [2.515, 6.272, 5.83], [0.587, 4.054, 7.453], [5.892, 0.207, 11.727], [6.281, 2.556, 12.667], [3.425, 5.609, 9.87], [2.121, 0.061, 5.529], [1.067, 1.28, 5.864], [9.198, 7.143, 12.002], [4.037, 5.784, 5.353], [10.129, 0.573, 5.53], [1.594, 8.815, 9.98], [3.575, 5.255, 8.282], [0.416, 9.106, 6.954], [6.14, 3.275, 10.079], [7.108, 8.424, 6.533], [4.673, 4.518, 11.881], [5.492, 5.781, 6.167], [1.964, 9.177, 6.404], [7.008, 9.018, 10.352], [6.565, 0.441, 14.312], [1.657, 3.068, 8.169], [7.347, 8.009, 8.093], [1.054, 3.15, 11.268], [8.455, 6.863, 10.55], [6.373, 9.893, 6.374], [3.295, 10.492, 12.628], [1.842, 4.497, 11.663], [0.087, 9.24, 10.445], [0.985, 2.749, 5.155], [1.237, 5.369, 5.282], [8.237, 1.704, 9.956], [6.233, 7.219, 5.901], [6.572, 4.59, 5.841], [0.334, 4.105, 5.852], [8.104, 7.682, 13.071], [1.09, 0.412, 14.811], [2.18, 8.352, 21.025], [0.417, 3.419, 22.84], [3.929, 7.239, 21.311], [5.674, 5.832, 20.826], [0.701, 9.761, 17.967], [3.76, 1.93, 19.123], [7.433, 0.612, 22.776], [2.028, 0.863, 18.641], [3.925, 3.423, 22.838], [0.423, 0.61, 22.782], [3.922, 1.988, 21.313], [9.656, 6.482, 15.288], [0.429, 7.236, 21.318], [9.434, 9.331, 19.097], [7.421, 3.422, 22.836], [10.412, 3.935, 14.414], [2.886, 7.559, 16.483], [4.755, 1.426, 16.558], [7.219, 2.036, 16.816], [9.171, 4.572, 22.413], [4.873, 4.461, 15.63], [5.702, 1.572, 18.475], [2.167, 0.575, 20.828], [9.015, 2.344, 17.994], [8.71, 9.425, 15.527], [0.975, 2.374, 15.136], [2.171, 4.571, 22.413], [2.281, 8.084, 18.317], [5.673, 3.103, 21.018], [8.043, 7.539, 15.002], [3.921, 5.863, 22.779], [0.419, 1.985, 21.311], [3.935, 8.671, 22.84], [7.154, 0.049, 16.214], [0.332, 7.615, 19.152], [5.674, 4.573, 22.407], [7.428, 8.672, 22.837], [5.679, 8.355, 21.016], [5.899, 8.133, 18.187], [3.056, 5.042, 17.472], [9.172, 5.832, 20.832], [3.708, 3.119, 16.827], [4.07, 7.302, 19.111], [9.182, 9.824, 22.409], [9.182, 8.353, 21.024], [6.148, 6.162, 17.775], [0.269, 1.833, 19.166], [1.995, 1.985, 16.991], [0.434, 8.668, 22.845], [6.361, 8.454, 16.187], [6.706, 4.573, 16.668], [3.14, 5.672, 15.546], [7.424, 1.988, 21.307], [5.682, 9.821, 22.408], [7.719, 8.14, 19.042], [3.225, 9.741, 18.433], [5.676, 0.579, 20.826], [7.42, 5.864, 22.785], [7.429, 7.238, 21.312], [3.925, 0.612, 22.781], [2.17, 3.1, 21.028], [9.177, 0.578, 20.821], [2.165, 5.827, 20.83], [8.549, 4.24, 17.572], [9.932, 1.887, 16.29], [2.585, 3.639, 15.172], [8.727, 0.096, 17.787], [0.423, 5.86, 22.79], [2.18, 9.821, 22.413], [7.468, 2.014, 19.299], [9.171, 3.106, 21.019], [5.067, 8.632, 14.351], [10.252, 10.412, 16.206], [2.197, 9.146, 15.202], [6.101, 10.159, 17.998], [7.05, 5.794, 15.144], [9.686, 5.87, 18.356], [8.383, 0.966, 12.469], [5.653, 6.076, 13.393], [2.767, 8.424, 12.555], [5.378, 3.645, 18.066], [4.637, 5.347, 18.845], [3.941, 0.786, 14.593], [9.965, 5.902, 12.707]]}, "structure_after_r2SCAN": {"cell_angstrom": [10.5, 10.5, 28.0], "elements": "Si O Si O O O O O O Si O O Si O O O Si O O O Si O O O Si O O O O O Si O Si Si Si Si Si Si O O O O O Si Si O O O Si O O Si O Si Si O O Si O Si O O O O Si O O O O O Si O O O O Hf O O O O Hf O O Hf O Hf Hf O O O O O Hf O Hf O Hf O Hf Hf Hf O Hf O Hf O Hf O Hf O O Hf O O Hf O Hf O O O O O O Hf Hf Hf Hf O O O O Hf O O O O O O O O O Hf O O Ag Mg Ag O O Ag O Ag Ag O Mg Ag O", "tags": "1101011001111011100000001111101011110001110010010010100110011011100100011222211212221212111121121112121222112221121122111211122112222222111122121111111111111", "positions_angstrom": [[-0.373, 5.533, 14.19], [1.126, 6.079, 14.341], [9.562, 9.841, 6.442], [10.278, 8.21, 11.712], [8.583, 8.67, 5.834], [9.944, 2.823, 11.557], [1.73, 1.962, 12.092], [3.155, 3.699, 7.997], [9.185, 4.072, 5.738], [3.205, 5.244, 11.49], [2.604, 0.544, 9.886], [10.322, 0.253, 10.841], [8.026, 8.134, 9.526], [2.905, 9.26, 7.73], [4.35, 9.137, 9.88], [3.22, 6.23, 12.777], [2.892, 9.553, 9.324], [1.441, 1.63, 7.433], [7.373, 2.01, 5.917], [2.531, 6.176, 7.447], [7.741, 3.559, 6.368], [5.068, 5.57, 7.727], [2.299, 7.861, 5.507], [6.284, 1.317, 8.188], [2.908, 1.053, 11.411], [1.223, 2.926, 9.681], [9.472, 8.84, 9.31], [4.057, 2.122, 11.098], [5.165, 8.115, 12.114], [8.574, 0.166, 7.459], [6.708, 0.948, 12.721], [7.752, 3.458, 8.024], [5.537, 9.199, 11.023], [7.098, 2.43, 9.084], [5.291, 3.061, 11.413], [9.213, 1.403, 11.182], [7.122, 0.737, 6.932], [2.515, 6.272, 5.83], [0.587, 4.054, 7.453], [5.81, 0.197, 11.613], [6.223, 2.511, 12.613], [3.39, 5.619, 9.884], [2.121, 0.061, 5.529], [1.067, 1.28, 5.864], [9.043, 7.145, 11.94], [4.037, 5.784, 5.353], [10.129, 0.573, 5.53], [1.576, 8.787, 9.98], [3.575, 5.255, 8.282], [0.416, 9.106, 6.954], [6.137, 3.267, 10.057], [7.108, 8.424, 6.533], [4.612, 4.458, 11.828], [5.492, 5.781, 6.167], [1.964, 9.177, 6.404], [6.984, 9.014, 10.335], [6.395, 0.325, 14.159], [1.657, 3.068, 8.169], [7.347, 8.009, 8.093], [1.003, 3.137, 11.246], [8.368, 6.838, 10.474], [6.373, 9.893, 6.374], [3.204, 10.397, 12.467], [1.746, 4.513, 11.623], [0.061, 9.193, 10.446], [0.985, 2.749, 5.155], [1.237, 5.369, 5.282], [8.25, 1.686, 9.924], [6.233, 7.219, 5.901], [6.572, 4.59, 5.841], [0.334, 4.105, 5.852], [7.976, 7.842, 12.931], [0.743, 0.404, 14.488], [1.815, 8.389, 20.694], [0.052, 3.455, 22.509], [3.564, 7.275, 20.98], [5.31, 5.869, 20.494], [0.361, 9.778, 17.668], [3.389, 1.945, 18.833], [7.068, 0.648, 22.445], [1.688, 0.888, 18.327], [3.56, 3.459, 22.507], [0.059, 0.646, 22.451], [3.558, 2.024, 20.982], [9.371, 6.525, 15.263], [0.064, 7.272, 20.987], [9.075, 9.278, 18.77], [7.056, 3.458, 22.504], [10.01, 3.956, 14.402], [2.652, 7.593, 16.089], [4.377, 1.45, 16.297], [6.866, 2.042, 16.522], [8.807, 4.608, 22.082], [4.595, 4.422, 15.252], [5.316, 1.585, 18.176], [1.803, 0.612, 20.497], [8.68, 2.352, 17.728], [8.475, 9.322, 15.481], [0.645, 2.362, 14.878], [1.806, 4.607, 22.082], [1.94, 8.104, 17.91], [5.308, 3.14, 20.687], [7.742, 7.528, 14.842], [3.557, 5.899, 22.448], [0.054, 2.022, 20.98], [3.57, 8.707, 22.508], [6.912, 0.015, 16.068], [0.003, 7.62, 18.812], [5.309, 4.609, 22.076], [7.064, 8.708, 22.506], [5.315, 8.392, 20.685], [5.531, 8.106, 17.888], [2.769, 5.102, 17.049], [8.807, 5.868, 20.501], [3.36, 3.193, 16.456], [3.683, 7.321, 18.776], [8.817, 9.86, 22.078], [8.818, 8.39, 20.693], [5.788, 6.157, 17.432], [-0.054, 1.888, 18.846], [1.655, 2.028, 16.67], [0.069, 8.705, 22.514], [6.087, 8.431, 15.928], [6.382, 4.498, 16.376], [2.88, 5.699, 15.04], [7.06, 2.024, 20.976], [5.317, 9.857, 22.077], [7.367, 8.111, 18.714], [2.876, 9.759, 18.062], [5.312, 0.615, 20.494], [7.055, 5.9, 22.454], [7.064, 7.275, 20.981], [3.561, 0.648, 22.45], [1.805, 3.136, 20.697], [8.813, 0.615, 20.49], [1.8, 5.864, 20.498], [8.217, 4.24, 17.291], [9.584, 1.833, 16.022], [2.251, 3.66, 14.78], [8.377, 0.166, 17.611], [0.058, 5.897, 22.459], [1.816, 9.858, 22.082], [7.082, 2.078, 18.98], [8.806, 3.142, 20.688], [4.654, 8.598, 14.196], [9.985, 10.406, 15.938], [1.859, 9.193, 14.926], [5.736, 10.146, 17.731], [6.888, 5.707, 14.889], [9.386, 5.884, 17.978], [8.307, 0.904, 12.427], [5.711, 6.168, 13.114], [2.51, 8.267, 12.369], [5.005, 3.654, 17.756], [4.25, 5.372, 18.463], [3.744, 0.75, 14.394], [9.592, 5.822, 12.656]]}, "run_times": ["melt and quench of 2 cells with the learned potential PET-MAD, 64 runs (157 atoms): 2,581 to 6,597 s each on 4 vCPUs (AMD EPYC, Intel Xeon).", "r²SCAN relaxation, 125 runs (157 atoms): 120 to 1,118 s each on 16 vCPUs (AMD EPYC, Intel Xeon).", "HSE06 single point, 4 runs (157 atoms): 373 to 488 s each on 16 vCPUs (AMD EPYC)."]}